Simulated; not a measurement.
{"series": "infrared bands: dissociative adsorption, as the site's atoms change (reaction: Si₂H₆(g) → SiH₃* + SiH₃*; crystal: Si; face: (110); cover of the other sites: H; site: two bonded surface atoms)", "what_changes": "the site's atoms", "about": "These values are gathered from the members' own records, and the series may have further members that aren't given here. A pair of members is compared in the methods that have both. The methods disagree on it if two put it in opposite orders, each by more than any stated margin, and it's otherwise too close to tell if one is within that margin. Signs are counted likewise. A percentage is null where the mean size is within the margin. Agreement between methods doesn't show that they're right.", "quantities": [{"quantity": "the harmonic wavenumber of the mean M–H stretch of MH₃, after the step, in cm⁻¹", "methods_and_checks": ["Plane-wave PAW DFT on slabs in VASP 6.6.1, with each method's force constants at its own minimum, for the atoms around the named group alone. In the quantity's name, M stands for an added group's central atom, A for one of the face's own atoms other than C, N, O or a chalcogen, and Hal for a halogen. A mean is over r²SCAN+rVV10's modes of that motion, by our code's assignment, whatever their phase or intensity, so neither it nor a highest mode need be where a member's band peaks. The other methods' modes are matched to those. Anharmonicity, which these values lack, lowers a stretch of H by about 4%, or more if it's hydrogen-bonded. Against 31 measured bands of groups on semiconductors, r²SCAN+rVV10's wavenumbers (with anharmonicity for stretches of H, and otherwise harmonic) are a median 0.6% off, or 12 cm⁻¹, with 12 too high. 30 are within 6%, and the worst is 7% off. Of 23 differences of 20 cm⁻¹ or more between like bands, 23 have the right sign, and their median error is 30%. That passed our marks, which were a median of 2.5%, nine in ten within 6%, four signs in five, and differences to 50%."], "members": [{"member": "at two bonded surface atoms (bare Ge and bare Ge)", "note": "Here it's the mean Si–H stretch of SiH₃ on Ge.", "r²SCAN+rVV10": 2215.0, "rev-vdW-DF2": 2144.0, "PBEsol": 2142.0}, {"member": "at two bonded surface atoms (bare Si and bare Ge)", "note": "Here it mixes the Si–H stretch of SiH₃ on Ge (50%) and the Si–H stretch of SiH₃ on Si (50%).", "r²SCAN+rVV10": 2214.0, "rev-vdW-DF2": 2144.0, "PBEsol": 2141.0}], "agreement": {"margin": 10.0, "all methods": {"on_each_member's_sign": {"agree": 2, "disagree": 0}, "on_each_pair's_order": {"agree": 0, "disagree": 0, "too_close_to_tell": 1}}, "rev-vdW-DF2 against r²SCAN+rVV10": {"on_each_member's_sign": {"agree": 2, "disagree": 0}, "on_each_pair's_order": {"agree": 0, "disagree": 0, "too_close_to_tell": 1}, "mean_difference": -70.5, "mean_absolute_difference_as_percent_of_the_mean_size": 3.2, "mean_absolute_difference_in_changes_between_members_as_percent_of_their_mean_size": null}, "PBEsol against r²SCAN+rVV10": {"on_each_member's_sign": {"agree": 2, "disagree": 0}, "on_each_pair's_order": {"agree": 0, "disagree": 0, "too_close_to_tell": 1}, "mean_difference": -73.0, "mean_absolute_difference_as_percent_of_the_mean_size": 3.3, "mean_absolute_difference_in_changes_between_members_as_percent_of_their_mean_size": null}}}, {"quantity": "the harmonic wavenumber of the mean umbrella of MH₃, after the step, in cm⁻¹", "methods_and_checks": ["Plane-wave PAW DFT on slabs in VASP 6.6.1, with each method's force constants at its own minimum, for the atoms around the named group alone. In the quantity's name, M stands for an added group's central atom, A for one of the face's own atoms other than C, N, O or a chalcogen, and Hal for a halogen. A mean is over r²SCAN+rVV10's modes of that motion, by our code's assignment, whatever their phase or intensity, so neither it nor a highest mode need be where a member's band peaks. The other methods' modes are matched to those. Anharmonicity, which these values lack, lowers a stretch of H by about 4%, or more if it's hydrogen-bonded. Against 31 measured bands of groups on semiconductors, r²SCAN+rVV10's wavenumbers (with anharmonicity for stretches of H, and otherwise harmonic) are a median 0.6% off, or 12 cm⁻¹, with 12 too high. 30 are within 6%, and the worst is 7% off. Of 23 differences of 20 cm⁻¹ or more between like bands, 23 have the right sign, and their median error is 30%. That passed our marks, which were a median of 2.5%, nine in ten within 6%, four signs in five, and differences to 50%."], "members": [{"member": "at two bonded surface atoms (bare Ge and bare Ge)", "note": "Here it's the mean umbrella of SiH₃ on Ge.", "r²SCAN+rVV10": 863.0, "rev-vdW-DF2": 833.0, "PBEsol": 805.0}, {"member": "at two bonded surface atoms (bare Si and bare Ge)", "note": "Here it mixes the umbrella of SiH₃ on Ge (50%) and the umbrella of SiH₃ on Si (50%).", "r²SCAN+rVV10": 865.0, "rev-vdW-DF2": 836.0, "PBEsol": 806.0}], "agreement": {"margin": 10.0, "all methods": {"on_each_member's_sign": {"agree": 2, "disagree": 0}, "on_each_pair's_order": {"agree": 0, "disagree": 0, "too_close_to_tell": 1}}, "rev-vdW-DF2 against r²SCAN+rVV10": {"on_each_member's_sign": {"agree": 2, "disagree": 0}, "on_each_pair's_order": {"agree": 0, "disagree": 0, "too_close_to_tell": 1}, "mean_difference": -29.5, "mean_absolute_difference_as_percent_of_the_mean_size": 3.4, "mean_absolute_difference_in_changes_between_members_as_percent_of_their_mean_size": null}, "PBEsol against r²SCAN+rVV10": {"on_each_member's_sign": {"agree": 2, "disagree": 0}, "on_each_pair's_order": {"agree": 0, "disagree": 0, "too_close_to_tell": 1}, "mean_difference": -58.5, "mean_absolute_difference_as_percent_of_the_mean_size": 6.8, "mean_absolute_difference_in_changes_between_members_as_percent_of_their_mean_size": null}}}, {"quantity": "the harmonic wavenumber of the highest heavy-atom stretch of MH₃, after the step, in cm⁻¹", "methods_and_checks": ["Plane-wave PAW DFT on slabs in VASP 6.6.1, with each method's force constants at its own minimum, for the atoms around the named group alone. In the quantity's name, M stands for an added group's central atom, A for one of the face's own atoms other than C, N, O or a chalcogen, and Hal for a halogen. A mean is over r²SCAN+rVV10's modes of that motion, by our code's assignment, whatever their phase or intensity, so neither it nor a highest mode need be where a member's band peaks. The other methods' modes are matched to those. Anharmonicity, which these values lack, lowers a stretch of H by about 4%, or more if it's hydrogen-bonded. Against 31 measured bands of groups on semiconductors, r²SCAN+rVV10's wavenumbers (with anharmonicity for stretches of H, and otherwise harmonic) are a median 0.6% off, or 12 cm⁻¹, with 12 too high. 30 are within 6%, and the worst is 7% off. Of 23 differences of 20 cm⁻¹ or more between like bands, 23 have the right sign, and their median error is 30%. That passed our marks, which were a median of 2.5%, nine in ten within 6%, four signs in five, and differences to 50%."], "members": [{"member": "at two bonded surface atoms (bare Ge and bare Ge)", "note": "Here it's the highest heavy-atom stretch of SiH₃ on Ge.", "r²SCAN+rVV10": 340.0, "rev-vdW-DF2": 326.0, "PBEsol": 334.0}, {"member": "at two bonded surface atoms (bare Si and bare Ge)", "note": "Here it's the highest heavy-atom stretch of SiH₃ on Si.", "r²SCAN+rVV10": 452.0, "rev-vdW-DF2": 436.0, "PBEsol": 442.0}], "agreement": {"margin": 10.0, "all methods": {"on_each_member's_sign": {"agree": 2, "disagree": 0}, "on_each_pair's_order": {"agree": 1, "disagree": 0}}, "rev-vdW-DF2 against r²SCAN+rVV10": {"on_each_member's_sign": {"agree": 2, "disagree": 0}, "on_each_pair's_order": {"agree": 1, "disagree": 0}, "mean_difference": -15.0, "mean_absolute_difference_as_percent_of_the_mean_size": 3.8, "mean_absolute_difference_in_changes_between_members_as_percent_of_their_mean_size": 1.8}, "PBEsol against r²SCAN+rVV10": {"on_each_member's_sign": {"agree": 2, "disagree": 0}, "on_each_pair's_order": {"agree": 1, "disagree": 0}, "mean_difference": -8.0, "mean_absolute_difference_as_percent_of_the_mean_size": 2.0, "mean_absolute_difference_in_changes_between_members_as_percent_of_their_mean_size": 3.6}}}]}